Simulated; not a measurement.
{"formula": "GdB12", "space_group": "Fm-3m", "property": "magnetic moments under pressure", "method": {"name": "r²SCAN, from cells of slightly less and more volume with the shape and atoms relaxed, at 0 K", "program": "dft", "known_error": "In our tests of r²SCAN on three strongly magnetic metals, the net moment's fall with pressure was within 12% of the measured one in two of them, but three times too small in YFe₂, and in 29 crystals whose d ln m/d ln V was 1 or more, another meta-GGA found no magnetic order in half, and typically differed by a factor of two in the rest."}, "notes": ["The remaining notes are on the crystal's structure and ground state.", "r²SCAN can choose the wrong magnetic order in a metal."], "values": {"log_moment_slope_with_log_volume": 0.01, "hydrostatic_bulk_modulus_GPa": 221}, "structure": {"cell": {"a": 7.509}, "sites": [["Gd", "4a", 0, 0, 0], ["B", "48i", 0.5, 0.1688, 0.1688]], "relaxed_in": "r²SCAN", "starting_structure": "a calculated one from the Materials Project"}, "ground_state": {"method": "r²SCAN", "program": "dft", "energy_above_hull_meV_per_atom": 14, "magnetic_order": "antiferromagnetic"}, "notes_on_the_results": {"notes": ["With 2% less and more volume (steps of 0.02 in ln V), and the shape and atoms relaxed, in the same magnetic order, the pressure changes by +4.58 and −4.27 GPa, which is a bulk modulus of 221 GPa.", "The integral of the spin density's size, which is 0.56 μB per atom, changes by −0.03% when squeezed and by +0.03% when stretched, so d ln m/d ln V is 0.01."]}, "run_times": {"this_property": ["r²SCAN relaxation in a fixed cell, 5 runs (26 atoms, 500 k-points, spin-polarised): from 18 s (2 steps) to 25 s (3 steps) on 16 vCPUs (AMD EPYC), summing to 1.7 min."]}}